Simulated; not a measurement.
{"film": "TiSi", "face": "TiSi(210)", "precursor": "Ti(N(CH3)2)4", "co_reactants": ["SiCl4", "H2"], "about": "A calculated cycle of thermal atomic layer deposition (ALD), in growth on one face of the film itself, so it says nothing of nucleation on another material. Its values are calculated, and use a measurement only where they say so. The precursor and the process may never have been tried, and volatility wasn't calculated. * marks an adsorbed species, (g) a gas and (s) a solid. Formulas show which atoms are joined, and no multiple bonds.", "caveat": "In rev-vdW-DF2's tests of this slab with Cl, CO and an adatom, a finer k-mesh than the energies' moved an energy of adsorption by up to 0.005 eV (0.3%), a wider cell (where the site was the same) by 0.006 eV (0.4%), and more held layers by 0.03 eV (1.6%), where the percentages are of those energies' mean size.", "series": ["Thermal ALD on TiSi(210) with SiCl4 and then H2, in which the metal's precursor changes", "Thermal ALD on TiSi(210) from Ti(N(CH3)2)4, in which the co-reactant changes", "Thermal ALD from Ti(N(CH3)2)4 and SiCl4 and then H2, in which the film or its face changes"], "conditions": "Ti(N(CH3)2)4 at 10 Pa for 2 s, then SiCl4 at 100 Pa for 10 s, then H2 at 100 Pa for 10 s, each followed by 5 s in vacuum.", "method": {"slab": "The slab was cut from the crystal at rev-vdW-DF2's lattice (a = 6.520, b = 3.632, c = 4.994 Å), and is 8.2 Å thick, with its lowest 56% of atoms held and Si outermost. In rev-vdW-DF2 it had the lowest surface energy of 38 endings of 9 low-index faces that aren't polar, each in its smallest cell, at chemical potentials midway between those of the film's equilibria with its two neighbouring solids.", "dft": "Plane-wave PAW DFT in our DFT code. Each adsorbed fragment and each step was calculated alone on a slab about 11 to 14 Å wide. Learned potentials proposed poses and paths, and rev-vdW-DF2 gave the structures and the adsorbates' harmonic vibrations. r²SCAN+rVV10, optB88-vdW and RPBE are single points on those. optB88-vdW is close kin to rev-vdW-DF2, so their agreement shows little. RPBE has no dispersion, and can leave a molecule unbound on those structures, which acts as a false barrier to its landing, so its kinetics means little for bulky precursors.", "network": "The steps were listed by rule: the loss of each ligand, the scissions of small fragments, chosen transfers of H and of ligands, and the ways to volatile products. A step outside that list may be faster. A metal complex or silane that any of our cycles doses is taken only in the pose in which it lands, even where a step makes it on the face. Some have a form that is lower by 0.2 to about 2 eV, so such a step can be far too slow. A larger ligand breaks down only by the one or two routes that a rough search with the learned potential PET-MAD found easiest, and takes H in one order. That choice matters: for one Ru precursor, adding other cycles' carbon fragments cut the growth 7 to 600 times, and the precursor's own deposition thousands of times.", "rates": "Harmonic transition-state theory, on the adsorbates' own modes less a saddle's lowest, with those under 50 cm⁻¹ raised to that, and ideal gases with their full entropy. There's no tunnelling, and equivalent paths count once. Diffusion and a molecule's landing in its adsorbed state are assumed to have no barrier. An atom joins or leaves a solid, with no barrier, as a bare adatom. On a flat face a lone one usually lies well above the solid, so the last ligand may leave more easily at a real step or island. A metal atom can also do so with one of the face's O, as at a kink, and in a further run with one halogen. Either can give etching, which may or may not be real. Where DFT's layers of a compound film's own elements, or of Al or Zn, gather into islands, atoms also pass straight between those and the solids, which can speed etching as well as growth, though a step's values are a lone adatom's. Other atoms first have to leave theirs.", "simulation": "Our own mean-field rate equations, with 15 sites a nm² and nothing fitted to measurements, ran from the clean face for up to 100 cycles. Residues can go on building up for thousands, so even a growth that isn't marked as still changing may later fall, or stop. By-products never return, one with a metal, Si or B but no C or H leaves no faster than its vapour pressure in that functional allows (where it isn't also a reactant, and the calculated solids and 100 Pa of O2 can make it up; RPBE's is often many powers of ten above the others', and can give false etching), and the face keeps its structure. In a cycle, residues stay on top and block the face, and a solid that their chemical potentials favour is only noted. The precursor was also run by itself, on the steps that all its cycles on this face share, and once more with its metal's carbides, nitrides, oxides and phosphides free to grow and one atomic layer of the film within reach. Any carbon of its own can also become graphite, with no barrier, in a third such run, and in no other. In those three its own O, and its N except on a nitride, are crowded as its other fragments are. No other solid has a surface of its own, so the model can miss the growth of an oxide that ends a real window. The cycles ended sooner only where they repeated exactly, or were very slow to integrate. Any others are marked as still changing if their deposit varied by over 5% plus 0.005 atoms a nm² in the last 30, unless they swing. A swing's mean can depend on the time steps. The metal and each calculated compound of the film's two elements can grow, with no barrier to nucleation or to mixing, though a bare metal atom reaches a compound only through its pure solid, and one atomic layer of the earlier film can react in each cycle, or in the whole of a reactant's run by itself. Many windows rest on that depth. Si or B that nothing takes up stays adsorbed, so its dose limits itself by assumption. Bare foreign adatoms that are under 1e-20 a site name no solid, unless the face also holds islands of them, or bare carbon chains.", "crowding": "A fragment's binding weakens as in DFT's layers of it, or of one with the same two or more atoms other than H, and steeply beyond the densest, which a small cell can make too sharp for a large ligand. Any other, and NH3, is raised by the layer's spreading pressure times its van der Waals footprint, and if it's volatile by at most its binding. Any attraction in DFT's layers is left out, unless single atoms gather into islands. A gas with a calculated vapour pressure counts as volatile above 1e-4 Pa, a sharp switch that can itself start or stop the growth. Only this cycle's own layers lend their curves, so another cycle on this face may crowd the same fragment differently. A molecule that may lie on top of the layer takes almost no room, so one that evaporates slowly can pile up past a layer. A metal complex's saddle is raised as its reactants are, and any other by the mean of its two sides. There are no hydrogen bonds between unlike species, so NH3 and H2O are hindered too much. In 5678 of our rev-vdW-DF2 calculations of a fragment or a saddle in a layer of another, made after this rule was chosen, the mean rise was 0.52 eV, and 0.80 eV by this rule, whose mean error was 0.50 eV (77% of the rises' mean size). 40% of those layers were of O, CO, Cl or F, and 75% on pure metals. A full layer can jam, since a step's products need their whole size in it, which can give a false lack of growth. Growth can be very sensitive to those sizes: making one residue 7% smaller cut one cycle's a hundredfold, and giving fragments that differ only in H their own sizes, in place of one, moved some onsets by over 200 K, in several functionals alike. The model also assumes that H crowds only H, that bare metal atoms crowd only each other, that a co-reactant's own O, N, halogen, Si, B, Al or Zn species crowd only each other (but for O beside a halide or oxide precursor), and that all the rest crowd each other. In DFT's layers those groups do crowd each other. The assumption stands in for a real layer's defects and for reactions on top of it, so the groups' amounts can add up to more than a real face holds. One further run has a single group. Where a layer was calculated in two cells, and its lone fragment binds more strongly in the wider one than in the narrower, that gain is left out, as is any smaller repulsion."}, "checks_against_measurements": ["This model missed our pass mark against published processes (70% of each outcome right, and temperatures within 50 K, better than guessing their median and 75% in order). So did an earlier version, whose cases guided its changes. It ran at its own doses, on flat faces, and is fitted to no case, but wasn't built blind to any. Growth counted, self-limited or not, at any temperature that the paper tried, unless one foreign solid stayed favoured. The figures are rev-vdW-DF2's. Its new cases are too few for a pass. Of 6 processes that grew the metal, it grew it in 3, but all of those are just old cases with one more dose. In 6 that grew an oxide or a nitride, it grew no metal, but nothing else either. For 7 precursors, its temperatures of decomposition were a mean 219 K from the published ones (42% of the absolute temperature; +162 K with its sign), or 120 K (23%; +40 K) if their carbon can become graphite, against 85 K for guessing their median. Many of the published ones are only upper bounds, and one is disputed. On the old cases, which are no test of the changes, it grew the metal in 19 of the 24 that did (RPBE in 4, and rev-vdW-DF2 in 2 if every adsorbate crowds every other), and wrongly in 3 of the 11 that didn't. It was off by 78 K (16%; +58 K) in 18 lowest reported temperatures of growth, against 47 K for guessing, and by 267 K (50%; +255 K) in 8 of decomposition, or 126 K (24%; +37 K) with graphite, against 86 K. Temperatures outside 50 to 650 °C count as those ends, and without graphite 9 of the 15 precursors didn't decompose below 650 °C. Most of the processes that grew the metal burn the ligands of Ru, Rh or Ir, and none confirms the model's growth from a chloride, or of a silicide or an aluminide.", "The model also missed our pass mark on published processes for Co, Cu, Ni, Pt, W and four nitrides, with no silicide or aluminide among them. They were listed beforehand, but the model was then changed after runs on closely related cycles, and a few weren't calculated. In rev-vdW-DF2 it grew the metal in 13 of 15 that did (7 if every adsorbate crowds every other, and 4 in RPBE), though two of those were only a Cu precursor's own decomposition. The count stayed at 13 until more of nitrogen's steps were added, which made it 14, but that came after these results had been seen, so the gain is no test. It grew the metal in just 2 of 12 more that had been set aside as poorer tests. It grew a conducting nitride in 2 of 10 that did, and only from 450 °C. Of 28 that gave an oxide, another nitride or nothing, it wrongly grew the conductor in 11 (4 with that crowding), and nothing in 14. With O₂ or O₃ as the only co-reactant, all 12 processes of Co, Cu, Ni and W really gave oxides, but it gave the metal in 7. It was off by a mean 122 K (23% of the absolute temperature; +89 K with its sign) in 11 lowest reported temperatures of growth, most of all on the nitrides, against 79 K for guessing their median. In 11 temperatures of decomposition, many only bounds and none on Cu or Ni, it was off by 264 K (51%; +264 K), or 135 K (26%; +84 K) with graphite, against 66 K. Those figures count as 650 °C the 2 that didn't grow below that, and the 7 that didn't decompose (1 with graphite).", "Against the tabulated enthalpies of 26 whole reactions of 12 precursors (halides, carbonyls and RuO₄), for each molecule of precursor, the mean absolute error was 1.57 eV (47% of the mean size) in rev-vdW-DF2, 1.59 (47%) in r²SCAN+rVV10, 1.94 (57%) in optB88-vdW and 1.76 (52%) in RPBE. Every one was too far uphill in every method, so the methods' spread doesn't show this error. VASP repeated three of them in all but RPBE, and was a further 0.05 to 0.36 eV uphill (2% to 13% of the error). In rev-vdW-DF2, 93 differences between them of over 0.3 eV (5.1 on average) were 15% off, and 95% had the right sign. So rev-vdW-DF2 missed our pass mark (0.5 eV and 15%). For 3 that burn two precursors' ligands, the mean absolute error was 5.53 eV (8.9% of the mean size) in rev-vdW-DF2, 4.46 (7.1%) in r²SCAN+rVV10, 5.67 (9.1%) in optB88-vdW and 4.88 (7.8%) in RPBE. So rev-vdW-DF2 missed our pass mark (the same).", "Against 15 barriers of small molecules on Ru, Rh, Ir and NiAl, derived from measurements (three are those of functionals that match molecular beams, one of them RPBE), the mean absolute error was 0.41 eV (46% of the mean size) in rev-vdW-DF2, 0.50 (55%) in r²SCAN+rVV10, 0.35 (39%) in optB88-vdW and 0.16 (18%) in RPBE. On average rev-vdW-DF2 put the 7 from the gas 0.56 eV (77%) too low, the 5 splittings on the surface 0.29 eV (31%) too low and the 3 recombinations 0.28 eV (22%) too high. In rev-vdW-DF2, 29 differences between them of over 0.2 eV (0.87 on average) were 58% off, and 86% had the right sign. So rev-vdW-DF2 missed our pass mark (0.2 eV and 25%, with differences under 50% off and 85% right in sign). RPBE met it. Trends between faces are barely tested. No measured case had a halogen, a precursor or a large ligand, or was on Mo or a silicide.", "Against 9 binding energies of H, O and small molecules on Ru, Rh and Ir, derived from measurements, the mean absolute error was 0.33 eV (29% of the mean size) in rev-vdW-DF2, 0.49 (43%) in r²SCAN+rVV10, 0.33 (29%) in optB88-vdW and 0.29 (25%) in RPBE. In rev-vdW-DF2, all of them were too strong. RPBE's error is mostly that of NH₃ and two alkanes, which it binds too weakly or not at all. In rev-vdW-DF2, 7 differences between them of over 0.2 eV (0.61 on average) were 25% off, and 100% had the right sign. So rev-vdW-DF2 missed our pass mark (0.2 eV and 25%, with differences under 50% off and 85% right in sign). Trends between faces are barely tested. No measured case had a halogen, a precursor or a large ligand, or was on Mo or a compound."], "this_network": {"fragments": 76, "steps": {"with a saddle": 114, "with an estimated top": 4, "dropped, since a fragment of theirs falls apart by itself": 1}, "layers": 18}, "how_steps_are_given": "Each functional's list is the reaction energy and the barrier (electronic, in eV), and log10 of the rate constant per second at 200, 300 and 400 °C. All are for the bare face, and count from reactants that lie apart, so crowding changes them. A rate is the constant times each reactant's coverage, and a landing's is for one site at its dose's pressure. The bonds and the prefactor are rev-vdW-DF2's, and the prefactor goes with the electronic barrier at 300 °C. The lists of fastest steps rank only scissions, chosen transfers and desorption, and not additions or most other reverse steps, which may be faster.", "cycle": {"simulation": "rev-vdW-DF2's at 300 °C", "outcome": "self-limited growth, with solid TiN favoured; the precursor by itself deposits more if its residues can form TiC", "its last cycle's balance for each Ti atom, to two figures, without traces but with side reactions, which an endless supply of gas can make huge": "1.4 Ti(N(CH3)2)4(g) + 0.79 SiCl4(g) → 0.0068 Ti5Si3(s) + 0.19 Ti5Si4(s) + 0.35 TiCl4(g) + 3.9 CH3NCH2(g) + 0.64 C2H4(g) + 1.5 HCN(g) + 3.1 H2(g) + 0.2 CH4(g) + 1.8 HCl(g)", "route": "One closed route along that cycle's net flows, for one unit of Ti5Si4. Others run beside it, so its net reaction needn't be the balance. On balance this route takes up no H2.", "net": {"reaction": "5 Ti(N(CH3)2)4(g) + 4 SiCl4(g) → Ti5Si4(s) + 20 CH3NCH2(g) + 2 H2(g) + 16 HCl(g)", "electronic energy, and free energy at 200, 300 and 400 °C with each gas at 1 bar, in eV": {"rev-vdW-DF2": [37.71, 14.31, 10.13, 5.93], "r²SCAN+rVV10": [41.35, 17.95, 13.76, 9.56], "optB88-vdW": [39.35, 15.94, 11.76, 7.56], "RPBE": [31.8, 8.4, 4.22, 0.02]}, "agreement": "The functionals agree on the sign at 300 °C, where they differ by up to 9.54 eV, or 96% of its mean size.", "by_other_methods": {"about": "Enthalpy at 298 K, partly from measurement. The gases and the solid's free atoms are in each method, in Gaussians, with rev-vdW-DF2's vibrations. The atoms condense by their elements' measured enthalpies of sublimation (CRC Handbook, 2000), and a compound forms from its elements in rev-vdW-DF2. It has no spin–orbit coupling, whose lowering of a heavy atom would put deposition further downhill. No rate or simulation uses it. Against the tabulated enthalpies of 12 reductions of gaseous halides and oxides by H₂, the mean absolute error was 0.46 eV (20% of the mean size) in ωB97M-V, 0.55 (23%) in ωB97M(2) and 0.35 (15%) in CCSD(T). So ωB97M-V missed our pass mark (0.5 eV and 15%). On the 26 reactions by which the slabs' methods were checked, the mean absolute error was 0.72 eV (21% of the mean size) in ωB97M-V, 0.85 (25%) in ωB97M(2) and 0.32 (9.4%) in CCSD(T). On the 3 that burn ligands, the mean absolute error was 1.68 eV (2.7% of the mean size) in ωB97M-V, 1.68 (2.7%) in ωB97M(2) and 0.32 (2.1%) in CCSD(T) (on the 1 that gave a value). No scored case had Rh or Ir.", "enthalpy_at_25_°C_eV": {"CCSD(T)": 34.06, "ωB97M-V": 31.7, "ωB97M(2)": 33.49}}}, "doses": [{"dose": "Ti(N(CH3)2)4", "sum": "3 Ti5Si4(s) + 5 Ti(N(CH3)2)4(g) → 4 Ti5Si3(s) + 20 CH3NCH2(g) + 10 H2(g)", "steps": [{"step": "Ti(N(CH3)2)4(g) → Ti(N(CH3)2)4*", "times": "5", "rev-vdW-DF2": [-1.87, 0.0, 3.7, 3.7, 3.7], "r²SCAN+rVV10": [-2.05, 0.0, 3.7, 3.7, 3.7], "optB88-vdW": [-2.05, 0.0, 3.7, 3.7, 3.7], "RPBE": [0.63, 0.63, -12.9, -11.5, -10.4]}, {"step": "Ti(N(CH3)2)4* → Ti(N(CH3)2)3* + N(CH3)2*", "times": "5", "rev-vdW-DF2": [-0.96, 0.0, 11.8, 11.8, 11.8], "r²SCAN+rVV10": [-0.93, 0.0, 11.7, 11.7, 11.7], "optB88-vdW": [-0.81, 0.0, 11.9, 11.9, 11.9], "RPBE": [-0.81, 0.0, 12.5, 12.4, 12.3], "bonds_at_the_saddle": "Ti–N 2.72 Å", "log10_prefactor": 11.8}, {"step": "Ti(N(CH3)2)3* → Ti(N(CH3)2)2* + N(CH3)2*", "times": "5", "rev-vdW-DF2": [0.4, 0.94, 4.4, 6.2, 7.4], "r²SCAN+rVV10": [0.5, 0.96, 4.3, 6.0, 7.3], "optB88-vdW": [0.51, 0.92, 4.6, 6.3, 7.5], "RPBE": [0.48, 0.66, 7.4, 8.6, 9.5], "bonds_at_the_saddle": "Ti–N 3.58 Å", "log10_prefactor": 14.5}, {"step": "Ti(N(CH3)2)2* → Ti(CH3NCH2)(N(CH3)2)* + H*", "times": "5", "rev-vdW-DF2": [0.11, 0.67, 7.0, 8.0, 8.8], "r²SCAN+rVV10": [0.1, 0.73, 6.3, 7.5, 8.3], "optB88-vdW": [0.11, 0.69, 6.7, 7.8, 8.6], "RPBE": [0.21, 0.76, 6.0, 7.2, 8.0], "bonds_at_the_saddle": "C–H 1.65 Å", "log10_prefactor": 13.9}, {"step": "Ti(CH3NCH2)(N(CH3)2)* → Ti(N(CH3)2)* + CH3NCH2*", "times": "5", "rev-vdW-DF2": [1.0, 1.34, -1.3, 1.2, 3.0], "r²SCAN+rVV10": [1.05, 1.42, -2.2, 0.4, 2.3], "optB88-vdW": [1.09, 1.32, -1.2, 1.3, 3.1], "RPBE": [1.13, 1.26, -0.5, 1.9, 3.5], "bonds_at_the_saddle": "Ti–N 3.58 Å", "log10_prefactor": 13.0}, {"step": "Ti(N(CH3)2)* → Ti(CH3NCH2)* + H*", "times": "5", "rev-vdW-DF2": [0.21, 0.72, 5.8, 6.9, 7.6], "r²SCAN+rVV10": [0.34, 0.87, 4.3, 5.6, 6.6], "optB88-vdW": [0.29, 0.84, 4.6, 5.8, 6.8], "RPBE": [0.39, 0.89, 4.0, 5.4, 6.4], "bonds_at_the_saddle": "C–H 1.53 Å", "log10_prefactor": 13.2}, {"step": "Ti(CH3NCH2)* → Ti* + CH3NCH2*", "times": "5", "rev-vdW-DF2": [0.77, 1.25, 0.2, 2.4, 4.0], "r²SCAN+rVV10": [0.71, 1.2, 0.6, 2.8, 4.4], "optB88-vdW": [0.83, 1.24, 0.2, 2.5, 4.1], "RPBE": [0.93, 1.32, -0.6, 1.8, 3.5], "bonds_at_the_saddle": "Ti–N 3.20 Å", "log10_prefactor": 13.4}, {"step": "N(CH3)2* → CH3NCH2* + H*", "times": "10", "rev-vdW-DF2": [0.1, 0.96, 4.1, 5.6, 6.7], "r²SCAN+rVV10": [0.16, 1.05, 3.1, 4.8, 6.0], "optB88-vdW": [0.2, 1.04, 3.2, 4.9, 6.1], "RPBE": [0.38, 1.08, 2.8, 4.5, 5.8], "bonds_at_the_saddle": "C–H 1.74 Å", "log10_prefactor": 14.1}, {"step": "CH3NCH2* → CH3NCH2(g)", "times": "20", "rev-vdW-DF2": [1.72, 1.72, 0.3, 3.3, 5.5], "r²SCAN+rVV10": [1.78, 1.78, -0.3, 2.9, 5.1], "optB88-vdW": [1.66, 1.66, 1.0, 3.9, 6.0], "RPBE": [0.65, 0.65, 11.7, 12.8, 13.1], "log10_prefactor": 18.5}, {"step": "2 H* → H2*", "times": "10", "rev-vdW-DF2": [0.11, 0.74, 6.3, 7.6, 8.5], "r²SCAN+rVV10": [0.14, 0.79, 5.8, 7.2, 8.2], "optB88-vdW": [0.07, 0.74, 6.3, 7.6, 8.6], "RPBE": [-0.01, 0.69, 6.8, 8.0, 8.9], "bonds_at_the_saddle": "H–H 1.36 Å", "log10_prefactor": 14.1}, {"step": "H2* → H2(g)", "times": "10", "rev-vdW-DF2": [0.38, 0.38, 11.3, 11.9, 12.2], "r²SCAN+rVV10": [0.42, 0.42, 10.9, 11.5, 12.0], "optB88-vdW": [0.36, 0.36, 11.6, 12.1, 12.4], "RPBE": [0.17, 0.17, 13.0, 13.1, 13.1], "log10_prefactor": 15.2}, {"step": "Ti* → Ti(s)", "times": "5", "reaction_energy_eV": {"rev-vdW-DF2": -1.12, "r²SCAN+rVV10": -0.99, "optB88-vdW": -1.12, "RPBE": -1.08}}, {"step": "Ti5Si4(s) → Ti5Si3(s) + Si*", "times": "3", "reaction_energy_eV": {"rev-vdW-DF2": 1.2, "r²SCAN+rVV10": 1.29, "optB88-vdW": 1.22, "RPBE": 1.15}}, {"step": "1/2 Ti(s) + Si* → 1/2 TiSi2(s)", "times": "10", "reaction_energy_eV": {"rev-vdW-DF2": -1.04, "r²SCAN+rVV10": -1.15, "optB88-vdW": -0.98, "RPBE": -1.05}}, {"step": "5/7 TiSi2(s) → 1/7 Ti5Si3(s) + Si*", "times": "7", "reaction_energy_eV": {"rev-vdW-DF2": 0.51, "r²SCAN+rVV10": 0.55, "optB88-vdW": 0.45, "RPBE": 0.52}}]}, {"dose": "SiCl4", "sum": "4 Ti5Si3(s) + 4 SiCl4(g) → 4 Ti5Si4(s) + 16 Cl*", "steps": [{"step": "SiCl4(g) → SiCl4*", "times": "4", "rev-vdW-DF2": [-0.57, 0.0, 4.8, 4.8, 4.7], "r²SCAN+rVV10": [-0.58, 0.0, 4.8, 4.8, 4.7], "optB88-vdW": [-0.66, 0.0, 4.8, 4.8, 4.7], "RPBE": [0.23, 0.23, -1.1, -0.4, 0.1]}, {"step": "SiCl4* → SiCl3* + Cl*", "times": "4", "rev-vdW-DF2": [-1.75, 0.35, 8.7, 9.4, 9.8], "r²SCAN+rVV10": [-1.56, 0.41, 8.0, 8.8, 9.3], "optB88-vdW": [-1.73, 0.35, 8.7, 9.3, 9.8], "RPBE": [-1.22, 0.51, 6.9, 7.9, 8.6], "bonds_at_the_saddle": "Cl–Si 2.11 Å", "log10_prefactor": 12.4}, {"step": "SiCl3* → SiCl2* + Cl*", "times": "4", "rev-vdW-DF2": [-0.13, 0.12, 11.6, 11.8, 12.0], "r²SCAN+rVV10": [-0.04, 0.17, 11.1, 11.4, 11.6], "optB88-vdW": [-0.14, 0.1, 11.8, 12.0, 12.1], "RPBE": [-0.04, 0.12, 11.6, 11.8, 12.0], "bonds_at_the_saddle": "Si–Cl 2.85 Å", "log10_prefactor": 12.9}, {"step": "SiCl2* → SiCl* + Cl*", "times": "4", "rev-vdW-DF2": [0.0, 0.14, 11.4, 11.7, 11.8], "r²SCAN+rVV10": [0.02, 0.24, 10.4, 10.8, 11.1], "optB88-vdW": [-0.06, 0.11, 11.8, 12.0, 12.1], "RPBE": [-0.08, 0.17, 11.1, 11.4, 11.6], "bonds_at_the_saddle": "Cl–Si 2.88 Å", "log10_prefactor": 12.9}, {"step": "SiCl* → Cl* + Si*", "times": "4", "rev-vdW-DF2": [-0.25, 0.12, 11.6, 11.8, 12.0], "r²SCAN+rVV10": [-0.33, 0.16, 11.2, 11.5, 11.7], "optB88-vdW": [-0.25, 0.14, 11.4, 11.7, 11.8], "RPBE": [-0.32, 0.16, 11.2, 11.5, 11.7], "bonds_at_the_saddle": "Si–Cl 2.63 Å", "log10_prefactor": 12.9}, {"step": "Ti5Si3(s) + Si* → Ti5Si4(s)", "times": "4", "reaction_energy_eV": {"rev-vdW-DF2": -1.2, "r²SCAN+rVV10": -1.29, "optB88-vdW": -1.22, "RPBE": -1.15}}]}, {"dose": "H2", "sum": "8 H2(g) + 16 Cl* → 16 HCl(g)", "steps": [{"step": "H2(g) → H2*", "times": "8", "rev-vdW-DF2": [-0.38, 0.0, 5.8, 5.7, 5.7], "r²SCAN+rVV10": [-0.42, 0.0, 5.8, 5.7, 5.7], "optB88-vdW": [-0.36, 0.0, 5.8, 5.7, 5.7], "RPBE": [-0.17, 0.0, 5.1, 5.0, 5.0]}, {"step": "H2* → 2 H*", "times": "8", "rev-vdW-DF2": [-0.11, 0.64, 7.4, 8.4, 9.1], "r²SCAN+rVV10": [-0.14, 0.65, 7.3, 8.3, 9.0], "optB88-vdW": [-0.07, 0.67, 7.1, 8.1, 8.8], "RPBE": [0.01, 0.71, 6.7, 7.8, 8.6], "bonds_at_the_saddle": "H–H 1.36 Å", "log10_prefactor": 14.0}, {"step": "Cl* + H* → HCl*", "times": "16", "rev-vdW-DF2": [1.24, 1.25, 0.2, 2.6, 4.3], "r²SCAN+rVV10": [1.26, 1.26, 0.0, 2.5, 4.2], "optB88-vdW": [1.28, 1.29, -0.3, 2.2, 4.0], "RPBE": [1.12, 1.13, 1.5, 3.7, 5.2], "bonds_at_the_saddle": "Cl–H 1.31 Å", "log10_prefactor": 13.6}, {"step": "HCl* → HCl(g)", "times": "16", "rev-vdW-DF2": [0.47, 0.47, 9.9, 10.6, 11.1], "r²SCAN+rVV10": [0.51, 0.51, 9.5, 10.3, 10.8], "optB88-vdW": [0.49, 0.49, 9.7, 10.5, 11.0], "RPBE": [0.07, 0.07, 13.0, 13.1, 13.1], "log10_prefactor": 14.8}]}]}, "competing_reactions": {"fastest_steps_of_each_reactant_and_ligand": {"Ti(N(CH3)2)4*": [{"step": "Ti(N(CH3)2)4* → Ti(N(CH3)2)3* + N(CH3)2*", "values": "as above"}, {"step": "Ti(N(CH3)2)4* → Ti(CH3NCH2)(N(CH3)2)3* + H*", "rev-vdW-DF2": [-0.03, 0.67, 7.0, 8.0, 8.7], "r²SCAN+rVV10": [0.04, 0.75, 6.2, 7.3, 8.1], "optB88-vdW": [0.19, 0.75, 6.1, 7.3, 8.1], "RPBE": [0.69, 0.77, 5.2, 6.3, 7.0], "bonds_at_the_saddle": "C–H 1.72 Å", "log10_prefactor": 13.9}, {"step": "Ti(N(CH3)2)4* + H* → Ti(N(CH3)2)3* + HN(CH3)2*", "rev-vdW-DF2": [-1.27, 0.65, 6.4, 7.6, 8.5], "r²SCAN+rVV10": [-1.31, 0.75, 5.4, 6.8, 7.8], "optB88-vdW": [-1.16, 0.73, 5.5, 6.9, 7.9], "RPBE": [-1.39, 0.51, 7.9, 8.9, 9.6], "bonds_at_the_saddle": "Ti–N 3.82 Å, N–H 1.49 Å", "log10_prefactor": 13.4}, {"step": "Ti(N(CH3)2)4* → Ti(N(CH3)2)4(g)", "rev-vdW-DF2": [1.87, 1.87, 3.0, 6.3, 8.5], "r²SCAN+rVV10": [2.05, 2.05, 1.1, 4.7, 7.2], "optB88-vdW": [2.05, 2.05, 1.1, 4.7, 7.1], "RPBE": [-0.63, 0.0, 13.0, 13.1, 13.1], "log10_prefactor": 22.7}], "SiCl4*": [{"step": "SiCl4* → SiCl4(g)", "rev-vdW-DF2": [0.57, 0.57, 10.4, 11.2, 11.8], "r²SCAN+rVV10": [0.58, 0.58, 10.2, 11.1, 11.7], "optB88-vdW": [0.66, 0.66, 9.4, 10.4, 11.1], "RPBE": [-0.23, 0.0, 13.0, 13.1, 13.1], "log10_prefactor": 16.2}, {"step": "SiCl4* → SiCl3* + Cl*", "values": "as above"}], "H2*": [{"step": "H2* → H2(g)", "values": "as above"}, {"step": "H2* → 2 H*", "values": "as above"}], "N(CH3)2*": [{"step": "N(CH3)2* → CH3NCH2* + H*", "values": "as above"}]}, "the_precursor_alone": {"about": "One dose and purge of the precursor on the clean face at 400 °C, in rev-vdW-DF2's simulation.", "gases_given_off_less_taken_up_per_nm2": {"H2(g)": 15, "HCN(g)": 3.8, "CH3NCH2(g)": 2.8, "Ti(N(CH3)2)4(g)": -2.1, "HN(CH3)2(g)": 0.33, "C2H2(g)": 0.026}, "left_on_each_nm2": {"C2*": 3.4, "N*": 1.5}, "one_of_its_routes": "4 TiSi(s) + Ti(N(CH3)2)4(g) → Ti5Si4(s) + 4 CH3NCH2(g) + 2 H2(g)", "steps": [{"step": "Ti(N(CH3)2)4(g) → Ti(N(CH3)2)4*", "values": "as above"}, {"step": "Ti(N(CH3)2)4* → Ti(N(CH3)2)3* + N(CH3)2*", "values": "as above"}, {"step": "Ti(N(CH3)2)3* → Ti(N(CH3)2)2* + N(CH3)2*", "values": "as above"}, {"step": "Ti(N(CH3)2)2* → Ti(CH3NCH2)(N(CH3)2)* + H*", "values": "as above"}, {"step": "Ti(CH3NCH2)(N(CH3)2)* → Ti(N(CH3)2)* + CH3NCH2*", "values": "as above"}, {"step": "Ti(N(CH3)2)* → Ti(CH3NCH2)* + H*", "values": "as above"}, {"step": "Ti(CH3NCH2)* → Ti* + CH3NCH2*", "values": "as above"}, {"step": "N(CH3)2* → CH3NCH2* + H*", "times": "2", "values": "as above"}, {"step": "CH3NCH2* → CH3NCH2(g)", "times": "4", "values": "as above"}, {"step": "2 H* → H2*", "times": "2", "values": "as above"}, {"step": "H2* → H2(g)", "times": "2", "values": "as above"}, {"step": "Ti* → Ti(s)", "values": "as above"}, {"step": "5 TiSi(s) → Ti5Si4(s) + Si*", "times": "4/5", "reaction_energy_eV": {"rev-vdW-DF2": 0.77, "r²SCAN+rVV10": 0.93, "optB88-vdW": 0.72, "RPBE": 0.78}}, {"step": "1/2 Ti(s) + Si* → 1/2 TiSi2(s)", "times": "2", "values": "as above"}, {"step": "5/6 TiSi2(s) → 1/6 Ti5Si4(s) + Si*", "times": "6/5", "reaction_energy_eV": {"rev-vdW-DF2": 0.4, "r²SCAN+rVV10": 0.43, "optB88-vdW": 0.32, "RPBE": 0.41}}]}, "by_thermodynamics": {"about": "Each reactant's most favourable overall reaction by itself or with the film, whatever its rate, among the calculated solids and this network's gases, by rev-vdW-DF2's free energy at 300 °C.", "Ti(N(CH3)2)4": {"reaction": "22 TiSi(s) + Ti(N(CH3)2)4(g) → 11 TiSi2(s) + 8 TiC(s) + 4 TiN(s) + 12 H2(g)", "electronic energy, and free energy at 200, 300 and 400 °C with each gas at 1 bar, in eV": {"rev-vdW-DF2": [-8.99, -17.62, -18.85, -20.09], "r²SCAN+rVV10": [-8.14, -16.77, -17.99, -19.24], "optB88-vdW": [-8.76, -17.4, -18.62, -19.86], "RPBE": [-3.68, -12.32, -13.54, -14.78]}, "agreement": "The functionals agree on the sign at 300 °C, where they differ by up to 5.31 eV, or 31% of its mean size."}, "SiCl4": {"reaction": "3 TiSi(s) + SiCl4(g) → 2 TiSi2(s) + TiCl4(g)", "electronic energy, and free energy at 200, 300 and 400 °C with each gas at 1 bar, in eV": {"rev-vdW-DF2": [-0.53, -0.69, -0.72, -0.76], "r²SCAN+rVV10": [-0.3, -0.46, -0.49, -0.52], "optB88-vdW": [-0.42, -0.58, -0.61, -0.64], "RPBE": [-0.58, -0.74, -0.77, -0.81]}, "agreement": "The functionals agree on the sign at 300 °C, where they differ by up to 0.28 eV, or 43% of its mean size."}, "H2": "none"}, "decomposition_in_the_gas": {"method": "Single points in Gaussian bases in our DFT code, on PBE0-D3(BJ) structures, for the single steps that a search with the learned potential OrbMol-v2 found likeliest. Saddles have transition-state theory's rates, and bonds that break without one a ceiling, from rejoining at every collision. The rates are for 10 Pa of the vapour in 100 Pa of N2, and are forward ones alone, so less is lost where the products rejoin. Surfaces, chains and routes of several steps aren't counted, and can be far faster. Against 5 measured rates of silanes' and aluminium alkyls' eliminations at high pressure, the rates were off by a mean factor of 18.1 in ωB97M-V, 19.8 in PBE0-D3(BJ) and 86.0 in r²SCAN-D4. As free-energy barriers, in ωB97M-V, 8 differences between them of over 0.2 eV (0.68 on average) were 29% off, and 100% had the right sign. So ωB97M-V missed our pass mark (tenfold, with differences under 50% off and 85% right in sign). No transition metal's rate was checked, nor the slowing at low pressure. These rates aren't in the simulation.", "Ti(N(CH3)2)4": {"fastest_at_400_°C": "Ti(N(CH3)2)4 → Ti(CH3NCH2)(N(CH3)2)2 + HN(CH3)2", "log10 of the calculated channels' forward rate per second at 200, 300 and 400 °C": {"ωB97M-V": [-4.0, -1.0, 1.2], "PBE0-D3(BJ)": [-3.4, 0.4, 2.3], "r²SCAN-D4": [-4.3, -0.2, 2.1], "ωB97M(2)": [-3.9, -0.7, 1.4], "CCSD(T)": [-4.5, -0.7, 1.4]}}, "SiCl4": {"fastest_at_400_°C": "SiCl4 → SiCl3 + Cl", "log10 of a ceiling on the calculated channels' forward rate per second at 200, 300 and 400 °C": {"ωB97M-V": [-33.7, -25.2, -19.3], "PBE0-D3(BJ)": [-31.8, -23.6, -18.0], "r²SCAN-D4": [-31.6, -23.5, -17.9], "ωB97M(2)": [-33.3, -24.9, -19.1], "CCSD(T)": [-32.7, -24.4, -18.6]}}, "H2": {"fastest_at_400_°C": "H2 → 2 H", "log10 of a ceiling on the calculated channels' forward rate per second at 200, 300 and 400 °C": {"ωB97M-V": [-39.8, -31.6, -25.8], "PBE0-D3(BJ)": [-38.0, -30.1, -24.5], "r²SCAN-D4": [-39.4, -31.3, -25.6], "ωB97M(2)": [-39.8, -31.6, -25.8], "CCSD(T)": [-40.2, -31.9, -26.1]}}}}, "simulated_growth": {"about": "Simulated every 25 °C. Growth is the metal's atoms a nm² in the last cycle, and counts from 0.15. It's unlimited, as in chemical vapour deposition, if it's over 30 or if a dose of the precursor by itself still deposits over a quarter as much after 200 to 1,900 s of it, on the shared steps, which lack any traps or routes that this cycle's add. That deposit may then still be changing, by tenfold or more. What one reactant deposits otherwise is named at about that share, and etching is a net loss of the metal. Such rates assume an endless supply of gas. Self-limited growth needn't be saturated, since the cycle may clear the residues that stop a reactant by itself. A window is where growth is self-limited, the metal's share of the deposit is within 9 at.% of the film's, the precursor doesn't go on depositing with its residues, and no foreign solid is named. One is named only if it's favoured at the end of every dose (in unlimited growth, of the precursor's), among the elements and the incomplete set of compounds, nearly all binary, that were calculated. The face also has to hold over one atom a nm² of each of its foreign elements, even if only in whole ligands, so a solid may be favoured within a window too. Of several, the one that gains most for each of its atoms is named, though another may be more stable. Where the cycles swing, and no solid passes that test in all of them, one that passes it in over half of them is named. All four functionals put every checked deposition from a halide, a carbonyl or RuO4 too far uphill, by about half of its enthalpy's mean size, so a lack of growth, or etching, may be false even where they agree.", "doubt": "Any metal from the precursor by itself grows at this compound face's rates, though it would soon cover the face, so such growth may be false. The precursor's carbon has no sink in the model's main runs, so any that stays shuts the face, and limits the growth by assumption. A lack of deposition by the precursor alone, or a window's upper end, is therefore no sign that it's stable. In the other limit, if its carbon can also become graphite with no barrier, which may be too easy, the precursor alone first goes on depositing at 200 °C in rev-vdW-DF2. Only bare C atoms and chains become graphite, so any other fragments can jam the face, and delay that by over 100 K. At 250 °C in rev-vdW-DF2 the cycles don't settle, but swing, and their mean is given. Such swings need the model's uniform layer, and may not be real. Near or below the simulated amounts of N*, DFT's layers rebuild the face or react, so their saturation is unsure, and a real face may go on reacting.", "rev-vdW-DF2": {"outcomes": {"50 to 175 °C": "no growth of TiSi, with solid TiN favoured", "200 to 250 °C": "self-limited growth, off the film's composition, with solid TiN favoured", "275 °C": "self-limited growth, with solid TiN favoured", "300 °C": "self-limited growth, with solid TiN favoured; the precursor by itself deposits more if its residues can form TiC", "325 to 425 °C": "self-limited growth, with solid TiN favoured", "450 °C": "self-limited growth, with solid TiN favoured; the precursor by itself deposits more if its residues can form TiC", "475 to 500 °C": "etching, with solid TiN favoured; the precursor by itself deposits more if its residues can form TiC", "525 °C": "etching; the precursor by itself deposits more if its residues can form TiC", "550 to 650 °C": "etching; a dose converts or removes nearly all of the main solid within reach, so the amounts may depend on that assumed depth; the precursor by itself deposits more if its residues can form TiC"}, "°C": [100, 150, 200, 250, 300, 350, 400], "Ti in a cycle": [0, 0, 0.36, 1.0, 1.4, 1.9, 1.2], "Si in a cycle": [0, 0.019, 0.21, 0.7, 1.1, 1.5, 1.1], "Ti from the precursor alone, with no sink for its carbon": [0, 0, 0.007, 0.0095, 0, 0.0059, 0.014], "the same if its residues can form solids": [0, 0, 0.013, 0.022, 0.35, 0.08, 0.15], "Ti from the precursor alone, if its residues can form solids, and its carbon graphite, with no barrier": [0, 0, 0.2, 2.7, 17, 150, 150], "still_changing_in_the_last_cycle": "225 and 275 to 325 °C", "where_the_layer_swings_from_cycle_to_cycle_so_that_the_last_ones'_mean_is_given": "250 °C", "C left in broken ligands by its first dose": [2.9, 4.4, 4.5, 5.8, 7.8, 7.8, 6.7], "at_175_°C_where_the_cycles_give_no_growth": {"left_on_each_nm2": {"Cl*": 3.8, "Ti(CH3NCH2)(N(CH3)2)*": 2.0, "Si*": 1.2, "N*": 0.61}, "most_limiting_step": "Ti(CH3NCH2)* → Ti* + CH3NCH2*, in the dose and purge of SiCl4. Its barrier on the bare face is 1.25 eV. Made ten times faster both ways, it raises the growth a few cycles later from 0.059 to 0.13, the most of 24 tried that pile up no residue. Over the last 20 of 200 more cycles the mean growth is 0.12 with that haste, and 0.057 without. It makes a bare adatom, which real growth may not need."}}, "r²SCAN+rVV10": {"outcomes": {"50 °C": "no growth of TiSi, with solid SiC favoured", "75 to 200 °C": "no growth of TiSi, with solid TiN favoured", "225 to 250 °C": "self-limited growth, off the film's composition, with solid TiN favoured", "275 to 325 °C": "self-limited growth, with solid TiN favoured", "350 °C": "self-limited growth, with solid TiN favoured; a dose converts or removes nearly all of the main solid within reach, so the amounts may depend on that assumed depth; the precursor by itself deposits more if its residues can form TiC", "375 to 400 °C": "self-limited growth, with solid TiN favoured; the precursor by itself deposits more if its residues can form TiC", "425 to 475 °C": "self-limited growth, with solid TiN favoured; a dose converts or removes nearly all of the main solid within reach, so the amounts may depend on that assumed depth; the precursor by itself deposits more if its residues can form TiC", "500 to 525 °C": "self-limited growth, with solid TiN favoured; the precursor by itself deposits more if its residues can form TiC", "550 to 575 °C": "etching, with solid TiN favoured; the precursor by itself deposits more if its residues can form TiC", "600 °C": "etching; the precursor by itself deposits more if its residues can form TiC", "625 to 650 °C": "etching; a dose converts or removes nearly all of the main solid within reach, so the amounts may depend on that assumed depth; the precursor by itself deposits more if its residues can form TiC"}, "°C": [100, 150, 200, 250, 300, 350, 400], "Ti in a cycle": [0, 0, 0.083, 0.6, 1.1, 1.0, 1.3], "Si in a cycle": [0, 0, 0.043, 0.38, 0.91, 0.93, 1.3], "Ti from the precursor alone, with no sink for its carbon": [0, 0, 0.02, 0.0084, 0.015, 0.042, 0.06], "the same if its residues can form solids": [0, 0, 0.02, 0.013, 0.048, 1.5, 3.6], "Ti from the precursor alone, if its residues can form solids, and its carbon graphite, with no barrier": [0, 0, 0.02, 0.84, 4.7, 35, 230], "still_changing_in_the_last_cycle": "300 to 375 °C", "C left in broken ligands by its first dose": [0.51, 3.3, 4.5, 5.0, 6.1, 7.7, 7.5], "at_200_°C_where_the_cycles_give_no_growth": {"left_on_each_nm2": {"Cl*": 4.0, "Ti(CH3NCH2)(N(CH3)2)*": 1.9, "N*": 0.85, "NH*": 0.14}, "most_limiting_step": "CH3NCH2* → CH3NCH2(g), in the dose and purge of Ti(N(CH3)2)4. Its barrier on the bare face is 1.78 eV. Made ten times faster both ways, it raises the growth a few cycles later from 0.083 to 0.14, the most of 27 tried that pile up no residue. Over the last 20 of 200 more cycles the mean growth is 0.14 with that haste, and 0.078 without."}}, "optB88-vdW": {"outcomes": {"50 to 175 °C": "no growth of TiSi, with solid TiN favoured", "200 to 225 °C": "self-limited growth, off the film's composition, with solid TiN favoured", "250 to 275 °C": "self-limited growth, with solid TiN favoured", "300 °C": "self-limited growth, off the film's composition, with solid TiN favoured; the precursor by itself deposits more if its residues can form TiC", "325 to 350 °C": "self-limited growth, with solid TiN favoured; the precursor by itself deposits more if its residues can form TiC", "375 to 475 °C": "unlimited growth, with solid TiN favoured; the precursor by itself deposits more if its residues can form TiC", "500 °C": "no growth of TiSi, with solid TiN favoured; a dose converts or removes nearly all of the main solid within reach, so the amounts may depend on that assumed depth; the precursor by itself deposits more if its residues can form TiC", "525 to 650 °C": "etching; a dose converts or removes nearly all of the main solid within reach, so the amounts may depend on that assumed depth; the precursor by itself deposits more if its residues can form TiC"}, "°C": [100, 150, 200, 250, 300, 350, 400], "Ti in a cycle": [0, 0, 0.19, 0.44, 1.4, 0.65, 1.1], "Si in a cycle": [0, 0, 0.11, 0.31, 0.24, 0.62, 0.91], "Ti from the precursor alone, with no sink for its carbon": [0, 0, 0.039, 0.082, 0.092, 0.16, 1.2], "the same if its residues can form solids": [0, 0, 0.043, 0.071, 8.4, 55, 38], "Ti from the precursor alone, if its residues can form solids, and its carbon graphite, with no barrier": [0, 0, 0.075, 2.4, 15, 120, 770], "still_changing_in_the_last_cycle": "225 to 400 °C", "C left in broken ligands by its first dose": [1.7, 4.6, 4.5, 5.5, 6.2, 7.5, 7.4], "at_175_°C_where_the_cycles_give_no_growth": {"left_on_each_nm2": {"Cl*": 4.3, "Ti(CH3NCH2)(N(CH3)2)*": 2.0, "N*": 0.41, "Si*": 0.32}, "most_limiting_step": "Ti(CH3NCH2)* → Ti* + CH3NCH2*, in the dose and purge of SiCl4. Its barrier on the bare face is 1.24 eV. Made ten times faster both ways, it raises the growth a few cycles later from 0.028 to 0.06, the most of 32 tried that pile up no residue. Over the last 20 of 200 more cycles the mean growth is 0.056 with that haste, and 0.028 without. It makes a bare adatom, which real growth may not need."}}, "RPBE": {"outcomes": {"50 to 650 °C": "no growth of TiSi"}, "°C": [100, 150, 200, 250, 300, 350, 400], "Ti in a cycle": [0, 0, 0, 0, 0, 0, 0], "Si in a cycle": [0, 0, 0, 0, 0, 0, 0], "Ti from the precursor alone, with no sink for its carbon": [0, 0, 0, 0, 0, 0, 0], "Ti from the precursor alone, if its residues can form solids, and its carbon graphite, with no barrier": [0, 0, 0, 0, 0, 0, 0], "C left in broken ligands by its first dose": [0, 0, 0, 0, 0, 0, 0], "at_400_°C_where_the_cycles_give_no_growth": {"left_on_each_nm2": {"Si*": 0.59}}}, "rev-vdW-DF2, if every adsorbate crowds every other": {"50 to 200 °C": "no growth of TiSi, with solid TiN favoured", "225 °C": "unlimited growth, off the film's composition, with solid TiN favoured; the precursor by itself deposits more if its residues can form TiC", "250 to 275 °C": "unlimited growth, off the film's composition, with solid TiN favoured", "300 to 375 °C": "unlimited growth, off the film's composition, with solid TiN favoured; the precursor by itself deposits more if its residues can form TiC", "400 to 500 °C": "unlimited growth, with solid TiN favoured; the precursor by itself deposits more if its residues can form TiC", "525 to 550 °C": "unlimited growth, with solid TiC favoured; the precursor by itself deposits more if its residues can form TiC", "575 to 650 °C": "unlimited growth, with solid TiC favoured"}, "rev-vdW-DF2, if a metal atom can join or leave the film with one halogen, as at a kink": {"50 to 175 °C": "no growth of TiSi, with solid TiN favoured", "200 to 275 °C": "self-limited growth, off the film's composition, with solid TiN favoured", "300 °C": "self-limited growth, off the film's composition, with solid TiN favoured; the precursor by itself deposits more if its residues can form TiC", "325 to 400 °C": "self-limited growth, off the film's composition, with solid TiN favoured", "425 to 450 °C": "self-limited growth, off the film's composition, with solid TiN favoured; the precursor by itself deposits more if its residues can form TiC", "475 °C": "no growth of TiSi, with solid TiN favoured; the precursor by itself deposits more if its residues can form TiC", "500 °C": "self-limited growth, off the film's composition, with solid TiN favoured; the precursor by itself deposits more if its residues can form TiC", "525 to 625 °C": "self-limited growth, off the film's composition; the precursor by itself deposits more if its residues can form TiC", "650 °C": "no growth of TiSi; the precursor by itself deposits more if its residues can form TiC"}}, "one_simulated_cycle": {"about": "Cycle 100 of rev-vdW-DF2's simulation at 300 °C, on each nm². Only the largest amounts are given.", "doses": [{"dose": "Ti(N(CH3)2)4", "gases_given_off_less_taken_up": {"H2(g)": 7.9, "CH3NCH2(g)": 5.3, "HCN(g)": 2.0, "Ti(N(CH3)2)4(g)": -1.9, "HN(CH3)2(g)": 0.0093}, "left_after_its_purge": {"N*": 8.8, "Cl*": 1.4, "C2*": 1.2, "TiCl3*": 0.27}, "change_in_solids": {"Ti5Si3(s)": 1.3, "Ti5Si4(s)": -0.97, "TiSi(s)": -0.025}}, {"dose": "SiCl4", "gases_given_off_less_taken_up": {"SiCl4(g)": -1.1, "TiCl4(g)": 0.48}, "left_after_its_purge": {"N*": 8.8, "Cl*": 4.7, "C2*": 1.2}, "change_in_solids": {"Ti5Si3(s)": -1.3, "Ti5Si4(s)": 1.2, "TiSi(s)": 0.025}}, {"dose": "H2", "gases_given_off_less_taken_up": {"H2(g)": -3.6, "HCl(g)": 2.5, "C2H4(g)": 0.88, "CH4(g)": 0.28, "C2H2(g)": 0.043, "HCN(g)": 0.015}, "left_after_its_purge": {"N*": 8.8, "Cl*": 2.1, "C2*": 0.094}, "change_in_solids": {"Ti5Si3(s)": -0.031, "Ti5Si4(s)": 0.021}}], "atoms_still_piling_up_in_each_cycle": {"N": 0.032}}, "simulated_window_up_to_400_°C": {"rev-vdW-DF2": "none", "r²SCAN+rVV10": "none", "optB88-vdW": "none", "RPBE": "none", "agreement": "No functional has one.", "rev-vdW-DF2, if every adsorbate crowds every other": "none", "rev-vdW-DF2, if a metal atom can join or leave the film with one halogen, as at a kink": "none", "self-limited growth, without the window's other conditions": {"rev-vdW-DF2": "200 to 400 °C", "r²SCAN+rVV10": "225 to 400 °C", "optB88-vdW": "200 to 350 °C", "RPBE": "none"}}}